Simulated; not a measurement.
{"formula": "Mo2N", "space_group": "I4_1/amd", "property": "dilute substitutional solute", "of": {"solute": "Hf", "on_the_site_of": "Mo"}, "method": {"name": "r²SCAN supercell, relaxed in a fixed cell and corrected for its strain", "program": "dft", "known_error": "In pure non-magnetic metals, plain r²SCAN missed 22 measured heats of solution by 0.13 eV on average and up to 0.5, 32 changes of volume by 0.6 Å³ and up to 3.8, with transition metals' the worst, and 18 bindings with a vacancy by 0.07 eV and up to 0.2, and all three heats at saturation were 0.3 to 0.7 eV too high; no compound was checked."}, "notes": ["One atom of Hf took the place of one of Mo in a supercell of 72 atoms that repeats every 9.9 Å, and the atoms were relaxed in the fixed cell.", "No site between the atoms was calculated. Each relaxation kept its starting symmetry, so a lower form with less would have been missed. Zero-point motion and the entropy of vibrations are left out.", "The remaining notes are on the crystal's structure and ground state.", "A real form can lie above another if it is made at high pressure or temperature. DFT can also misrank two forms, as r²SCAN puts rutile above anatase, and hcp Co above bcc."], "caution": "The crystal's structure or ground state is in some doubt; see the notes after the results.", "structure": {"origin_choice": 2, "cell": {"a": 4.256, "c": 7.922}, "sites": [["Mo", "8e", 0, 0.25, 0.1386], ["N", "4a", 0, 0.75, 0.125]], "relaxed_in": "r²SCAN", "starting_structure": "a measured one from the Crystallography Open Database"}, "values": {"replaces": "Mo", "heat_of_solution_from_its_element_eV": -1.91, "chemical_potential_of_the_replaced_atom_for_that_heat_from_its_element_eV": 0.0, "heat_of_solution_at_saturation_eV": 1.01, "change_of_volume_Å3_per_solute_atom": 3.8}, "ground_state": {"method": "r²SCAN", "program": "dft", "energy_above_hull_meV_per_atom": 44, "magnetic_order": "none"}, "notes_on_the_results": {"notes": ["Its heat of solution on Mo is −1.91 eV, counted from hcp Hf (space group P6_3/mmc), so dissolving it gives off heat. That is for the growth of the host that favours the solute most, with a chemical potential, counted from the element at 0 K, of 0.00 eV for Mo, in equilibrium with solid Mo₅N₆ (structure by analogy). At saturation the heat on Mo is 1.01 eV, with chemical potentials, counted from the elements at 0 K, of −2.92 eV for Hf and 0.00 eV for Mo, in equilibrium with elemental Mo and solid Hf₃N₄ from the Materials Project. The higher that is, the less dissolves there. The other elements' sites weren't calculated, and may be cheaper. The host lies 44 meV per atom above its competing phases, which set the chemical potentials. Its own atoms' are on average that much higher, and one element's may be several times that, which would shift the heats.", "Relaxing moves the nearest atoms: 3 N by 0.04 Å outwards on average. By the cell's stress and the host's bulk modulus, each atom of Hf would swell the crystal by 3.8 Å³, or 32% of a mean atom's volume. For the fixed cell's strain, 0.01 eV has been taken off its energy there. No moment was put on the solute.", "The remaining notes are on the crystal's structure and ground state.", "Another structure of this formula, one built by analogy with a form of Tc₂N, in space group P6_3/mmc, lies 25 meV per atom below the crystal."]}, "run_times": {"this_property": ["Choice of a supercell: 2 s on 16 vCPUs (Intel Xeon).", "r²SCAN single point, 6 runs: from 18 s (6 atoms, 2,160 k-points) to 5.3 min (72 atoms, 180 k-points) on 16 vCPUs (AMD EPYC), summing to 13 min.", "r²SCAN relaxation in a fixed cell, 2 runs (72 atoms, 3×3×3 k-mesh): 2.1 min (6 steps) and 3.3 min (10 steps) on 16 vCPUs (AMD EPYC).", "Together these used 4.9 vCPU-hours.", "Its runs, timed or not, include those on the perfect crystal, but not any shared ones behind its elements' energies and its competing phases."]}}